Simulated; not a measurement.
{"formula": "Ba2Ag6Ga3", "space_group": "P-62m", "property": "electric field gradients and quadrupole couplings", "method": {"name": "r²SCAN", "program": "dft", "known_error": "In our tests on 74 crystals, 83 quadrupole couplings of various elements lay typically 10% from the measured ones, and within 25% four times in five, though small ones can be far off."}, "notes": ["The gradients are for atoms at rest. Vzz is the tensor's principal value of largest size. A coupling is the size of eQVzz/h, for the isotope's tabulated quadrupole moment Q (Stone, IAEA, INDC(NDS)-0833, 2021). A site's number counts its element's sites in the structure's order."], "caution": "Some of these results are doubtful; see the notes after them.", "values": {"sites": {"Ba": {"Vzz_1e21_V_per_m2": -3.65, "asymmetry": 0.0, "isotope": "137Ba", "quadrupole_coupling_size_MHz": 20.8, "highest_NQR_line_MHz": 10.4}, "Ag1": {"Vzz_1e21_V_per_m2": -7.04, "asymmetry": 0.19}, "Ag2": {"Vzz_1e21_V_per_m2": 4.5, "asymmetry": 0.87}, "Ga": {"Vzz_1e21_V_per_m2": -0.99, "asymmetry": 0.74, "Vzz_axis": "along c", "isotope": "69Ga", "quadrupole_coupling_size_MHz": 4.09, "highest_NQR_line_MHz": 2.22}}}, "structure": {"cell": {"a": 8.054, "c": 4.641}, "sites": [["Ba", "2c", "1/3", "2/3", 0], ["Ag", "3f", 0.1981, 0, 0], ["Ag", "3g", 0.7028, 0, 0.5], ["Ga", "3g", 0.3577, 0, 0.5]], "relaxed_in": "r²SCAN", "starting_structure": "a calculated one from the Alexandria database"}, "ground_state": {"method": "r²SCAN", "program": "dft", "energy_above_hull_meV_per_atom": 91, "magnetic_order": "none"}, "notes_on_the_results": {"notes": ["At Ga, a coarser mesh of k-points changes the gradient by 21%.", "By Löwdin's projections, Ga's p orbital along the axis of Vzz holds 0.83 electrons, and the two across it 0.83 each on average. These counts move charge from anions to cations, so they compare only between sites with like neighbours, and to about 0.03 electron. In our tests an imbalance of under 0.2 electron followed the gradient poorly.", "At Ba, Ag1 and Ag2, a coarser mesh of k-points may change the gradient by up to a quarter, or by 0.04 × 10²¹ V/m² where it is small.", "Where the asymmetry is near 1, Vzz's sign and axis say little."]}, "run_times": {"this_property": ["r²SCAN single point with electric field gradients (11 atoms, 896 k-points): 12 s on 16 vCPUs (AMD EPYC).", "r²SCAN single point with electric field gradients (11 atoms, 396 k-points): 53 s on 4 vCPUs (Intel Xeon).", "r²SCAN single point (11 atoms, 396 k-points): 76 s on 4 vCPUs (Intel Xeon).", "Together these used 12 vCPU-minutes."]}}